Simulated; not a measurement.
{"pair": "Tc–La", "atomic_numbers": [43, 57], "series": ["Short-range repulsion between Tc and another atom", "Short-range repulsion between La and another atom"], "about": "The energy of two neutral atoms as they're pushed together, over that of the separate atoms in the same method. It sets how an ion scatters and slows in plasma etching, sputtering and implantation. Each value is that of the lowest electronic state found with the nuclei at rest. A real collision can be too fast to stay in that state, and can eject electrons, and in a solid the neighbours change the last few eV.", "method": "All-electron calculations in PySCF, spin-unrestricted, with scalar relativity (spin-free X2C), Gaussian nuclei, density fitting and no spin–orbit coupling. The basis is Dyall's uncontracted all-electron triple-zeta one, to which we added even-tempered diffuse functions, and d and f functions in its gaps. It has no counterpoise correction. Of the functionals, r²SCAN is the main one, and only ωB97M-V has a term for dispersion.", "search": "At each distance r²SCAN searched the spins and the numbers of filled σ, π, δ and φ orbitals, in the like double-zeta basis, with real orbitals and the symmetry C2v. It moved one electron at a time, tried the neighbouring distances' configurations and orbitals, and tried opposite spins on the two atoms. The other methods ranked up to twelve of its configurations within 2 eV of its lowest, in that basis. Its own lowest few and each of theirs were then run in the triple-zeta basis, where each method gives its lowest. They all start from r²SCAN's orbitals, so they can miss a state that it puts higher or lacks, as where Hartree–Fock would part the two spins further, or slide into another of the same symmetry. No solution's stability was tested, so one may be a saddle point, and too high. For each free atom, up to eight within 2 eV were run in every method. A d-block atom was also run from every high-spin filling of its s and d orbitals, and of their hybrids. Under about 100 eV, Hartree–Fock then made a like search of its own for the pair, and gives the lower of its two results. MP2 and CCSD(T) weren't run on that search's states. Since r²SCAN doesn't keep Tc's d⁵s², every method, with MP2 and CCSD(T), was also run under about 15 eV from the free atoms' Hartree–Fock orbitals, with Tc in that state and any spins opposed, and gives its lowest result.", "correlated_methods": "CCSD(T) is unrestricted MP2 in the triple-zeta basis, plus the difference between CCSD(T) and MP2 in the double-zeta one, without its highest empty orbitals. For the pair it's the lowest over the configurations that are lowest in r²SCAN, ωB97M-V or MP2. A run with an amplitude over 0.6 has broken down, and isn't counted, for the pair or for an atom. CCSD(T) also needs the same Hartree–Fock determinant in both bases. So under 100 eV it isn't given where a jump in the difference between their MP2 correlation energies suggests otherwise, as at about 0.2% of points. MP2 and CCSD(T) correlate the outer 36 of the 100 electrons, and are given only at distances where a gap still lies between those and the rest. In MP2 tests of four heavy pairs that freeze shallow shells, that raised the repulsion by up to 4% at 20 to 110 eV, and by up to 16% at a few eV.", "formulas": "ZBL, Kr–C and Molière aren't calculations of this pair. They're the general screened Coulomb formulas that simulators of sputtering and implantation use, with the last two on Firsov's screening length, as in SDTrimSP's manual (Mutzke et al., report IPP 2019-02).", "numerical_checks": "A sample of 89 pairs was searched again, about twice as widely. Atoms with open d shells are the hardest to search, and there is one such atom in 39 of those pairs, and two in 14. Of the sample's 1845 distances, the second search was over 0.05 eV lower at 5 (at worst by 0.08 eV, for Mg–La at 2.2 Å, or 4% of its energy of 2.11 eV), and the first at 4 (at worst by 0.12 eV, for Br–Zr at 2 Å, or 7.1% of its energy of -1.67 eV). At 24 test geometries of 12 pairs, a much finer grid, exact integrals on the same density, and dropping fewer nearly dependent functions each moved r²SCAN's repulsion by at most 0.004 eV, and at most 0.7%.", "lab_check": "This sort of pair hasn't been checked against measurements, which we have only for pairs of noble gases. Pairs of noble gases missed our check against 26 curves of 14 pairs, which were fitted to the scattering of fast beams between 1954 and 1974, and mostly come from one review (Leonas, Sov. Phys. Usp. 15, 266 (1973)). At the middles of those curves, from 0.4 to 78 eV, r²SCAN's closest approach is off by a mean 5.4% (the mark was 5%, the signed mean is +3.7% and the worst 13%), CCSD(T)'s by 5.4% and the ZBL formula's by 9.7%. In its changes between pairs, of a mean 0.61 Å, r²SCAN is off by 21% (the mark was a third), with the right sign in 219 of the 222 over 0.1 Å.", "doubts": ["CCSD(T) puts the free La atom's configuration that is lowest in r²SCAN 0.5 eV over another. So the two methods' curves end in unlike atoms, and r²SCAN's last few eV are less sure, as are the formulas' errors against them.", "Some of these results are doubtful; see the notes after them."], "free_atoms_in_r²SCAN": {"Tc": {"spin": 5, "highest_filled_level_eV": -3.62}, "La": {"spin": 3, "highest_filled_level_eV": -2.94, "spin_in_other_methods": {"LDA": 1, "PBE0": 1, "ωB97M-V": 1, "MP2": 1, "CCSD(T)": 1}}}, "energies_eV": [{"distance_Å": 0.35, "r²SCAN": 8977.2, "LDA": 8952.1, "PBE0": 8972.2, "ωB97M-V": 8977.1, "Hartree–Fock": 8996.5, "MP2": 8988.8, "CCSD(T)": 8991.2, "ZBL": 9425.7, "Kr–C": 8706.7, "Molière": 9833.0}, {"distance_Å": 0.4, "r²SCAN": 6192.7, "LDA": 6172.6, "PBE0": 6189.7, "ωB97M-V": 6193.7, "Hartree–Fock": 6211.7, "MP2": 6203.7, "CCSD(T)": 6206.3, "ZBL": 6501.8, "Kr–C": 5964.9, "Molière": 7044.8}, {"distance_Å": 0.45, "r²SCAN": 4459.5, "LDA": 4442.1, "PBE0": 4457.8, "ωB97M-V": 4461.1, "Hartree–Fock": 4480.4, "MP2": 4469.8, "CCSD(T)": 4473.4, "ZBL": 4611.4, "Kr–C": 4196.1, "Molière": 5155.6}, {"distance_Å": 0.5, "r²SCAN": 3295.1, "LDA": 3278.8, "PBE0": 3293.8, "ωB97M-V": 3296.7, "Hartree–Fock": 3317.8, "MP2": 3304.4, "CCSD(T)": 3308.7, "ZBL": 3345.3, "Kr–C": 3017.1, "Molière": 3832.4}, {"distance_Å": 0.6, "r²SCAN": 1858.1, "LDA": 1845.1, "PBE0": 1857.5, "ωB97M-V": 1860.2, "Hartree–Fock": 1879.4, "MP2": 1865.3, "CCSD(T)": 1869.6, "ZBL": 1855.4, "Kr–C": 1643.7, "Molière": 2189.0}, {"distance_Å": 0.7, "r²SCAN": 1068.4, "LDA": 1057.6, "PBE0": 1068.5, "ωB97M-V": 1070.5, "Hartree–Fock": 1087.6, "MP2": 1073.2, "CCSD(T)": 1076.8, "ZBL": 1084.8, "Kr–C": 944.3, "Molière": 1289.4}, {"distance_Å": 0.8, "r²SCAN": 646.4, "LDA": 638.0, "PBE0": 646.9, "ωB97M-V": 648.2, "Hartree–Fock": 662.7, "MP2": 650.4, "CCSD(T)": 653.8, "ZBL": 659.5, "Kr–C": 563.7, "Molière": 776.0}, {"distance_Å": 0.9, "r²SCAN": 406.5, "LDA": 399.3, "PBE0": 406.9, "ωB97M-V": 408.0, "Hartree–Fock": 422.1, "MP2": 409.5, "CCSD(T)": 412.7, "ZBL": 413.6, "Kr–C": 346.1, "Molière": 474.5}, {"distance_Å": 1.0, "r²SCAN": 253.4, "LDA": 247.2, "PBE0": 254.0, "ωB97M-V": 254.9, "Hartree–Fock": 269.1, "MP2": 254.5, "CCSD(T)": 258.7, "ZBL": 266.2, "Kr–C": 216.9, "Molière": 293.9}, {"distance_Å": 1.1, "r²SCAN": 155.8, "LDA": 150.7, "PBE0": 156.4, "ωB97M-V": 157.2, "Hartree–Fock": 169.7, "MP2": 156.6, "CCSD(T)": 160.3, "ZBL": 175.2, "Kr–C": 138.1, "Molière": 183.8}, {"distance_Å": 1.2, "r²SCAN": 94.5, "LDA": 90.14, "PBE0": 94.95, "ωB97M-V": 95.53, "Hartree–Fock": 106.5, "MP2": 95.08, "CCSD(T)": 98.19, "ZBL": 117.7, "Kr–C": 88.93, "Molière": 115.9}, {"distance_Å": 1.3, "r²SCAN": 56.16, "LDA": 52.35, "PBE0": 56.52, "ωB97M-V": 56.95, "Hartree–Fock": 66.86, "MP2": 56.36, "CCSD(T)": 59.22, "ZBL": 80.54, "Kr–C": 57.82, "Molière": 73.64}, {"distance_Å": 1.4, "r²SCAN": 32.17, "LDA": 28.71, "PBE0": 32.45, "ωB97M-V": 32.81, "Hartree–Fock": 41.97, "MP2": 31.89, "CCSD(T)": 34.69, "ZBL": 56.03, "Kr–C": 37.87, "Molière": 47.05}, {"distance_Å": 1.5, "r²SCAN": 17.12, "LDA": 13.9, "PBE0": 17.34, "ωB97M-V": 17.66, "Hartree–Fock": 26.3, "MP2": 16.34, "CCSD(T)": 19.19, "ZBL": 39.58, "Kr–C": 24.95, "Molière": 30.21}, {"distance_Å": 1.6, "r²SCAN": 7.747, "LDA": 4.7, "PBE0": 7.936, "ωB97M-V": 8.233, "Hartree–Fock": 16.51, "MP2": 6.454, "CCSD(T)": 9.437, "ZBL": 28.35, "Kr–C": 16.52, "Molière": 19.49}, {"distance_Å": 1.8, "r²SCAN": -1.195, "LDA": -4.021, "PBE0": -1.014, "ωB97M-V": -0.738, "Hartree–Fock": 6.431, "MP2": -3.464, "CCSD(T)": -0.08, "ZBL": 15.07, "Kr–C": 7.338, "Molière": 8.202}, {"distance_Å": 2.0, "r²SCAN": -3.918, "LDA": -6.261, "PBE0": -3.648, "ωB97M-V": -3.149, "Hartree–Fock": 2.683, "MP2": -4.922, "CCSD(T)": -2.833, "ZBL": 8.33, "Kr–C": 3.301, "Molière": 3.495}], "closest_approach": {"about": "The turning point of a head-on collision with that energy in the centre-of-mass frame, by interpolating each method's energies.", "values": [{"energy_eV": 1, "distance_Å": {"r²SCAN": 1.725, "LDA": 1.66, "PBE0": 1.729, "ωB97M-V": 1.735, "MP2": 1.675, "CCSD(T)": 1.759, "ZBL": 2.793, "Kr–C": 2.304, "Molière": 2.298}, "formulas'_errors_in_%_of_r²SCAN's_distance": {"ZBL": 62.0, "Kr–C": 33.6, "Molière": 33.2}, "of_the_methods_but_Hartree–Fock": {"spread_in_%_of_r²SCAN's_distance": 5.8, "against_ZBL": "all stop the atoms closer together"}}, {"energy_eV": 3, "distance_Å": {"r²SCAN": 1.679, "LDA": 1.626, "PBE0": 1.682, "ωB97M-V": 1.686, "Hartree–Fock": 1.974, "MP2": 1.645, "CCSD(T)": 1.706, "ZBL": 2.369, "Kr–C": 2.024, "Molière": 2.036}, "formulas'_errors_in_%_of_r²SCAN's_distance": {"ZBL": 41.1, "Kr–C": 20.6, "Molière": 21.3}, "of_the_methods_but_Hartree–Fock": {"spread_in_%_of_r²SCAN's_distance": 4.8, "against_ZBL": "all stop the atoms closer together"}}, {"energy_eV": 10, "distance_Å": {"r²SCAN": 1.571, "LDA": 1.536, "PBE0": 1.573, "ωB97M-V": 1.577, "Hartree–Fock": 1.705, "MP2": 1.559, "CCSD(T)": 1.593, "ZBL": 1.937, "Kr–C": 1.723, "Molière": 1.754}, "formulas'_errors_in_%_of_r²SCAN's_distance": {"ZBL": 23.3, "Kr–C": 9.7, "Molière": 11.7}, "of_the_methods_but_Hartree–Fock": {"spread_in_%_of_r²SCAN's_distance": 3.6, "against_ZBL": "all stop the atoms closer together"}}, {"energy_eV": 30, "distance_Å": {"r²SCAN": 1.412, "LDA": 1.393, "PBE0": 1.413, "ωB97M-V": 1.415, "Hartree–Fock": 1.472, "MP2": 1.41, "CCSD(T)": 1.426, "ZBL": 1.583, "Kr–C": 1.456, "Molière": 1.502}, "formulas'_errors_in_%_of_r²SCAN's_distance": {"ZBL": 12.1, "Kr–C": 3.1, "Molière": 6.4}, "of_the_methods_but_Hartree–Fock": {"spread_in_%_of_r²SCAN's_distance": 2.3, "against_ZBL": "all stop the atoms closer together"}}, {"energy_eV": 100, "distance_Å": {"r²SCAN": 1.189, "LDA": 1.18, "PBE0": 1.19, "ωB97M-V": 1.191, "Hartree–Fock": 1.214, "MP2": 1.19, "CCSD(T)": 1.196, "ZBL": 1.242, "Kr–C": 1.173, "Molière": 1.232}, "formulas'_errors_in_%_of_r²SCAN's_distance": {"ZBL": 4.5, "Kr–C": -1.3, "Molière": 3.7}, "of_the_methods_but_Hartree–Fock": {"spread_in_%_of_r²SCAN's_distance": 1.4, "against_ZBL": "all stop the atoms closer together"}}, {"energy_eV": 300, "distance_Å": {"r²SCAN": 0.965, "LDA": 0.96, "PBE0": 0.965, "ωB97M-V": 0.966, "Hartree–Fock": 0.976, "MP2": 0.966, "CCSD(T)": 0.968, "ZBL": 0.972, "Kr–C": 0.93, "Molière": 0.996}, "formulas'_errors_in_%_of_r²SCAN's_distance": {"ZBL": 0.8, "Kr–C": -3.6, "Molière": 3.2}, "of_the_methods_but_Hartree–Fock": {"spread_in_%_of_r²SCAN's_distance": 0.9, "against_ZBL": "all stop the atoms closer together"}}, {"energy_eV": 1000, "distance_Å": {"r²SCAN": 0.713, "LDA": 0.711, "PBE0": 0.713, "ωB97M-V": 0.713, "Hartree–Fock": 0.716, "MP2": 0.714, "CCSD(T)": 0.714, "ZBL": 0.716, "Kr–C": 0.689, "Molière": 0.75}, "formulas'_errors_in_%_of_r²SCAN's_distance": {"ZBL": 0.4, "Kr–C": -3.3, "Molière": 5.2}, "of_the_methods_but_Hartree–Fock": {"spread_in_%_of_r²SCAN's_distance": 0.5, "against_ZBL": "all stop the atoms closer together"}}, {"energy_eV": 3000, "distance_Å": {"r²SCAN": 0.516, "LDA": 0.515, "PBE0": 0.516, "ωB97M-V": 0.516, "Hartree–Fock": 0.517, "MP2": 0.516, "CCSD(T)": 0.517, "ZBL": 0.518, "Kr–C": 0.501, "Molière": 0.543}, "formulas'_errors_in_%_of_r²SCAN's_distance": {"ZBL": 0.4, "Kr–C": -2.9, "Molière": 5.2}, "of_the_methods_but_Hartree–Fock": {"spread_in_%_of_r²SCAN's_distance": 0.3, "against_ZBL": "all stop the atoms closer together"}}]}, "momentum_transfer_cross_section": {"about": "The classical scattering integral of 1 − cos θ over the impact area, at that energy in the centre-of-mass frame, by our own quadrature. A calculated curve counts only where it's positive, so the pair's attraction is left out. The nuclear stopping is the energy that the moving atom loses to one at rest, integrated over the impact area, and so is that area times half its loss in a head-on collision. It's for the elements' mean masses, and leaves out electronic stopping.", "values": [{"energy_eV": 100, "area_Å²": {"r²SCAN": 5.0, "LDA": 4.92, "PBE0": 5.01, "ωB97M-V": 5.02, "MP2": 5.02, "CCSD(T)": 5.07, "ZBL": 5.6, "Kr–C": 4.93, "Molière": 5.36}, "formulas'_errors_in_%_of_r²SCAN's_area": {"ZBL": 11.9, "Kr–C": -1.5, "Molière": 7.3}, "nuclear_stopping": {"Tc on La": {"energy_in_the_laboratory_eV": 170, "eV_Å²": {"r²SCAN": 413.0, "ZBL": 463.0}}, "La on Tc": {"energy_in_the_laboratory_eV": 242, "eV_Å²": {"r²SCAN": 587.0, "ZBL": 657.0}}}}, {"energy_eV": 300, "area_Å²": {"r²SCAN": 3.41, "LDA": 3.37, "PBE0": 3.41, "ωB97M-V": 3.42, "MP2": 3.42, "CCSD(T)": 3.44, "ZBL": 3.5, "Kr–C": 3.18, "Molière": 3.59}, "formulas'_errors_in_%_of_r²SCAN's_area": {"ZBL": 2.6, "Kr–C": -6.6, "Molière": 5.5}, "nuclear_stopping": {"Tc on La": {"energy_in_the_laboratory_eV": 511, "eV_Å²": {"r²SCAN": 845.0, "ZBL": 867.0}}, "La on Tc": {"energy_in_the_laboratory_eV": 726, "eV_Å²": {"r²SCAN": 1200.0, "ZBL": 1230.0}}}}, {"energy_eV": 1000, "area_Å²": {"r²SCAN": 1.96, "LDA": 1.95, "PBE0": 1.96, "ωB97M-V": 1.96, "MP2": 1.96, "CCSD(T)": 1.97, "ZBL": 1.96, "Kr–C": 1.81, "Molière": 2.12}, "formulas'_errors_in_%_of_r²SCAN's_area": {"ZBL": 0.0, "Kr–C": -7.5, "Molière": 8.5}, "nuclear_stopping": {"Tc on La": {"energy_in_the_laboratory_eV": 1705, "eV_Å²": {"r²SCAN": 1620.0, "ZBL": 1620.0}}, "La on Tc": {"energy_in_the_laboratory_eV": 2419, "eV_Å²": {"r²SCAN": 2300.0, "ZBL": 2300.0}}}}, {"energy_eV": 3000, "area_Å²": {"r²SCAN": 1.07, "LDA": 1.06, "PBE0": 1.07, "ωB97M-V": 1.07, "MP2": 1.07, "CCSD(T)": 1.07, "ZBL": 1.06, "Kr–C": 0.993, "Molière": 1.18}, "formulas'_errors_in_%_of_r²SCAN's_area": {"ZBL": -0.2, "Kr–C": -6.9, "Molière": 10.5}, "nuclear_stopping": {"Tc on La": {"energy_in_the_laboratory_eV": 5115, "eV_Å²": {"r²SCAN": 2640.0, "ZBL": 2640.0}}, "La on Tc": {"energy_in_the_laboratory_eV": 7256, "eV_Å²": {"r²SCAN": 3750.0, "ZBL": 3740.0}}}}]}, "electronic_states": {"about": "In r²SCAN. The screening is the energy as a share of the bare nuclei's repulsion. The spin is the excess of electrons with one spin over those with the other, or 2S. Where S² is well over S(S + 1), the determinant mixes several spin states, and its spin needn't be the true ground state's. Other methods' spins are given where their lowest configuration's differs. A dipole is positive if the second atom's end is. The next configuration's energy is over the lowest's, and is given only where one that was run lies within 1 eV. It has to differ in its numbers of σ, π, δ or φ electrons, or of doubly filled orbitals.", "values": [{"distance_Å": 0.35, "screening": 0.089, "electrons": "36 σ, 40 π, 20 δ, 4 φ", "spin": 0, "S²": 0.0, "highest_filled_level_eV": -3.32, "dipole_D": -4.56, "starts_tried": 14}, {"distance_Å": 0.4, "screening": 0.0702, "electrons": "36 σ, 40 π, 20 δ, 4 φ", "spin": 0, "S²": 0.0, "highest_filled_level_eV": -4.64, "dipole_D": -4.65, "starts_tried": 7}, {"distance_Å": 0.45, "screening": 0.0569, "electrons": "36 σ, 40 π, 20 δ, 4 φ", "spin": 0, "S²": 0.0, "highest_filled_level_eV": -4.91, "dipole_D": -3.75, "starts_tried": 8}, {"distance_Å": 0.5, "screening": 0.0467, "electrons": "36 σ, 40 π, 20 δ, 4 φ", "spin": 0, "S²": 0.0, "highest_filled_level_eV": -4.07, "dipole_D": -2.38, "starts_tried": 19}, {"distance_Å": 0.6, "screening": 0.0316, "electrons": "37 σ, 42 π, 19 δ, 2 φ", "spin": 6, "S²": 12.0, "highest_filled_level_eV": -4.72, "dipole_D": -1.91, "spin_in_other_methods": {"LDA": 4}, "next_configuration_eV": 0.44, "starts_tried": 32}, {"distance_Å": 0.7, "screening": 0.0212, "electrons": "38 σ, 44 π, 18 δ", "spin": 0, "S²": 1.01, "highest_filled_level_eV": -3.56, "dipole_D": -0.28, "spin_in_other_methods": {"LDA": 2, "PBE0": 2, "ωB97M-V": 2, "Hartree–Fock": 2, "MP2": 2, "CCSD(T)": 2}, "next_configuration_eV": 0.74, "starts_tried": 22}, {"distance_Å": 0.8, "screening": 0.0147, "electrons": "39 σ, 44 π, 17 δ", "spin": 2, "S²": 2.01, "highest_filled_level_eV": -2.54, "dipole_D": 4.3, "next_configuration_eV": 0.21, "starts_tried": 21}, {"distance_Å": 0.9, "screening": 0.0104, "electrons": "40 σ, 44 π, 16 δ", "spin": 0, "S²": 0.75, "highest_filled_level_eV": -2.33, "dipole_D": -2.44, "spin_in_other_methods": {"Hartree–Fock": 2, "MP2": 2}, "next_configuration_eV": 0.02, "starts_tried": 15}, {"distance_Å": 1.0, "screening": 0.00718, "electrons": "40 σ, 44 π, 16 δ", "spin": 0, "S²": 0.0, "highest_filled_level_eV": -3.06, "dipole_D": 1.82, "starts_tried": 9}, {"distance_Å": 1.1, "screening": 0.00486, "electrons": "40 σ, 44 π, 16 δ", "spin": 0, "S²": 0.0, "highest_filled_level_eV": -3.77, "dipole_D": 0.77, "starts_tried": 6}, {"distance_Å": 1.2, "screening": 0.00321, "electrons": "40 σ, 44 π, 16 δ", "spin": 0, "S²": 0.0, "highest_filled_level_eV": -5.26, "dipole_D": 0.5, "starts_tried": 30}, {"distance_Å": 1.3, "screening": 0.00207, "electrons": "40 σ, 44 π, 16 δ", "spin": 0, "S²": 0.0, "highest_filled_level_eV": -5.11, "dipole_D": 0.77, "starts_tried": 30}, {"distance_Å": 1.4, "screening": 0.00128, "electrons": "40 σ, 44 π, 16 δ", "spin": 0, "S²": 0.0, "highest_filled_level_eV": -4.14, "dipole_D": 1.05, "starts_tried": 35}, {"distance_Å": 1.5, "screening": 0.000728, "electrons": "40 σ, 44 π, 16 δ", "spin": 0, "S²": 0.0, "highest_filled_level_eV": -3.47, "dipole_D": 1.34, "starts_tried": 43}, {"distance_Å": 1.6, "screening": 0.000351, "electrons": "40 σ, 44 π, 16 δ", "spin": 0, "S²": 0.0, "highest_filled_level_eV": -2.99, "dipole_D": 1.68, "starts_tried": 42}, {"distance_Å": 1.8, "screening": -6.09e-05, "electrons": "40 σ, 44 π, 16 δ", "spin": 0, "S²": 0.0, "highest_filled_level_eV": -2.42, "dipole_D": 2.44, "spin_in_other_methods": {"Hartree–Fock": 2}, "next_configuration_eV": 0.36, "starts_tried": 50}, {"distance_Å": 2.0, "screening": -0.000222, "electrons": "41 σ, 44 π, 15 δ", "spin": 2, "S²": 2.02, "highest_filled_level_eV": -3.17, "dipole_D": 3.97, "next_configuration_eV": 0.35, "starts_tried": 47}]}, "convergence_with_the_basis": [{"distance_Å": 0.5, "r²SCAN_eV": {"double_zeta": 3338.8, "triple_zeta": 3295.1, "quadruple_zeta": 3273.9}, "triple_over_quadruple_in_%": 0.6}, {"distance_Å": 1.0, "r²SCAN_eV": {"double_zeta": 258.3, "triple_zeta": 253.4, "quadruple_zeta": 251.4}, "triple_over_quadruple_in_%": 0.8}, {"distance_Å": 1.4, "r²SCAN_eV": {"double_zeta": 33.1, "triple_zeta": 32.17, "quadruple_zeta": 31.74}, "triple_over_quadruple_in_%": 1.3}, {"distance_Å": 1.6, "r²SCAN_eV": {"double_zeta": 8.229, "triple_zeta": 7.747, "quadruple_zeta": 7.544}, "triple_over_quadruple_in_%": 2.7}], "against_VASP": {"about": "How close VASP's PAW files can come. These are other runs than those above: r²SCAN without spin and with Fermi smearing of 0.3 eV, for the pair and its atoms, so that both codes treat spin and occupations alike. The values are free energies. VASP had its PBE-made files, a cubic box of 11 Å and the stated cutoff. Its error is against PySCF with all electrons, and includes those of its frozen cores, its overlapping spheres, its cutoff and its box, and that of PySCF's basis. The box's reached 3.5% in tests with Cs, at 3 eV. VASP's error is given as a percentage only where the all-electron repulsion is over 3 eV. A null is a run that didn't converge or finish, as VASP's may not where its spheres overlap far.", "values": [{"distance_Å": 1.1, "all_electrons_eV": 153.5, "VASP_eV": {"Tc and La_s at 400 eV": 73.56, "Tc_pv and La at 400 eV": 139.6, "Tc_sv_GW and La_GW at 900 eV": 157.8}, "error_in_%": {"Tc and La_s at 400 eV": -52.1, "Tc_pv and La at 400 eV": -9.0, "Tc_sv_GW and La_GW at 900 eV": 2.8}}, {"distance_Å": 1.2, "all_electrons_eV": 92.13, "VASP_eV": {"Tc and La_s at 400 eV": 49.92, "Tc_pv and La at 400 eV": 92.14, "Tc_sv_GW and La_GW at 900 eV": 96.71}, "error_in_%": {"Tc and La_s at 400 eV": -45.8, "Tc_pv and La at 400 eV": 0.0, "Tc_sv_GW and La_GW at 900 eV": 5.0}}, {"distance_Å": 1.3, "all_electrons_eV": 53.8, "VASP_eV": {"Tc and La_s at 400 eV": 33.2, "Tc_pv and La at 400 eV": 58.84, "Tc_sv_GW and La_GW at 900 eV": 56.68}, "error_in_%": {"Tc and La_s at 400 eV": -38.3, "Tc_pv and La at 400 eV": 9.4, "Tc_sv_GW and La_GW at 900 eV": 5.4}}, {"distance_Å": 1.4, "all_electrons_eV": 29.79, "VASP_eV": {"Tc and La_s at 400 eV": 20.98, "Tc_pv and La at 400 eV": 35.04, "Tc_sv_GW and La_GW at 900 eV": 31.17}, "error_in_%": {"Tc and La_s at 400 eV": -29.6, "Tc_pv and La at 400 eV": 17.6, "Tc_sv_GW and La_GW at 900 eV": 4.6}}, {"distance_Å": 1.5, "all_electrons_eV": 14.72, "VASP_eV": {"Tc and La_s at 400 eV": 12.01, "Tc_pv and La at 400 eV": 18.32, "Tc_sv_GW and La_GW at 900 eV": 15.21}, "error_in_%": {"Tc and La_s at 400 eV": -18.4, "Tc_pv and La at 400 eV": 24.5, "Tc_sv_GW and La_GW at 900 eV": 3.3}}, {"distance_Å": 1.6, "all_electrons_eV": 5.301, "VASP_eV": {"Tc and La_s at 400 eV": 5.405, "Tc_pv and La at 400 eV": 7.263, "Tc_sv_GW and La_GW at 900 eV": 5.361}, "error_in_%": {"Tc and La_s at 400 eV": 2.0, "Tc_pv and La at 400 eV": 37.0, "Tc_sv_GW and La_GW at 900 eV": 1.1}}, {"distance_Å": 1.8, "all_electrons_eV": -3.856, "VASP_eV": {"Tc and La_s at 400 eV": -2.709, "Tc_pv and La at 400 eV": -3.518, "Tc_sv_GW and La_GW at 900 eV": -3.991}}, {"distance_Å": 2.0, "all_electrons_eV": -6.517, "VASP_eV": {"Tc and La_s at 400 eV": -6.05, "Tc_pv and La at 400 eV": -6.501, "Tc_sv_GW and La_GW at 900 eV": -6.593}}, {"distance_Å": 2.2, "all_electrons_eV": -6.631, "VASP_eV": {"Tc and La_s at 400 eV": -6.587, "Tc_pv and La at 400 eV": -6.636, "Tc_sv_GW and La_GW at 900 eV": -6.652}}, {"distance_Å": 2.4, "all_electrons_eV": -5.958, "VASP_eV": {"Tc and La_s at 400 eV": -5.986, "Tc_pv and La at 400 eV": -5.955, "Tc_sv_GW and La_GW at 900 eV": -5.951}}]}, "notes_on_the_results": {"doubts": ["r²SCAN's lowest free Tc atom has a hybrid of s and dz², where Hartree–Fock's and CCSD(T)'s is d⁵s². So their curves end in unlike atoms, and r²SCAN's last few eV are less sure, as are the formulas' errors against them.", "At 0.8 Å a coupled-cluster amplitude is over 0.25, so one determinant describes the pair poorly, and MP2 and CCSD(T) are less sure there.", "At 1.5, 1.6, 1.8, 2 Å MP2 is over 1.5 eV and over 10% from CCSD(T), so its second order isn't enough there."]}, "run_times": ["a free atom's levels in PySCF, in r²SCAN and then Hartree–Fock, to choose its frozen core, 2 runs (1 atoms): 6 to 38 s each on 16 vCPUs (AMD EPYC).", "all-electron runs of a free atom in PySCF: a search of its configurations in r²SCAN, and then LDA, PBE0, ωB97M-V, Hartree–Fock, MP2 and CCSD(T), 2 runs (1 atoms): 128 to 257 s each on 16 vCPUs (AMD EPYC).", "all-electron runs of the pair at each distance in PySCF: a search of its configurations in r²SCAN, and then LDA, PBE0, ωB97M-V, Hartree–Fock, MP2 and CCSD(T) (2 atoms): 15,636 s on 32 vCPUs (AMD EPYC).", "a search of the pair's configurations, in all-electron Hartree–Fock in PySCF (2 atoms): 5,632 s on 16 vCPUs (AMD EPYC).", "all-electron runs of a free atom in PySCF, from each high-spin filling of its s and d orbitals: r²SCAN, LDA, PBE0, ωB97M-V, Hartree–Fock, MP2 and CCSD(T), 2 runs (1 atoms): 650 to 652 s each on 16 vCPUs (Intel Xeon).", "all-electron runs of the pair in PySCF, in each method, from its free atoms' Hartree–Fock orbitals (2 atoms): 3,378 s on 16 vCPUs (Intel Xeon).", "all-electron r²SCAN single points without spin in PySCF, of the pair and its atoms (2 atoms): 315 s on 16 vCPUs (AMD EPYC)."]}